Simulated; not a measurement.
{"formula": "C11H14N4O7", "space_group": "P-1", "property": "band gap", "method": {"name": "HSE06, without phonons or spin–orbit coupling, but for the values that name the coupling", "program": "dft", "known_error": ""}, "notes": ["Coordinates of k are in the reciprocal axes of the conventional cell."], "values": {"band_gap_eV": 2.8, "gap_type": "indirect", "valence_top_at": "zone-boundary point k = (0, 0.5, 0)", "conduction_bottom_at": "zone-boundary point k = (0.5, 0, −0.5)", "least_direct_gap_eV": 2.89, "least_direct_gap_at": "zone-boundary point k = (0, 0, 0.5)", "band_gap_with_spin_orbit_eV": 2.81}, "structure": {"cell": {"a": 6.55, "b": 9.177, "c": 11.677, "alpha": 104.35, "beta": 94.38, "gamma": 110.31}, "sites": [["C", "2i", 0.053, 0.2684, 0.0973], ["C", "2i", 0.1289, 0.8649, 0.9997], ["C", "2i", 0.211, 0.6004, 0.8384], ["C", "2i", 0.2129, 0.9057, 0.5183], ["C", "2i", 0.2415, 0.9743, 0.4253], ["C", "2i", 0.2364, 0.9992, 0.643], ["C", "2i", 0.2914, 0.7984, 0.0455], ["C", "2i", 0.3089, 0.1415, 0.4494], ["C", "2i", 0.3183, 0.1736, 0.6577], ["C", "2i", 0.3544, 0.2433, 0.5665], ["C", "2i", 0.3881, 0.7262, 0.9416], ["H", "2i", 0.0763, 0.4256, 0.2656], ["H", "2i", 0.0538, 0.9141, 0.072], ["H", "2i", 0.1418, 0.3695, 0.0638], ["H", "2i", 0.1176, 0.7567, 0.7614], ["H", "2i", 0.1719, 0.2261, 0.134], ["H", "2i", 0.1189, 0.4923, 0.8636], ["H", "2i", 0.2145, 0.9636, 0.9625], ["H", "2i", 0.2049, 0.7049, 0.0873], ["H", "2i", 0.212, 0.8981, 0.3339], ["H", "2i", 0.2812, 0.5642, 0.7596], ["H", "2i", 0.4244, 0.8941, 0.115], ["H", "2i", 0.4145, 0.3741, 0.5843], ["H", "2i", 0.4905, 0.8234, 0.9082], ["H", "2i", 0.4942, 0.6679, 0.9701], ["O", "2i", 0.0916, 0.6539, 0.3792], ["O", "2i", 0.1865, 0.671, 0.5654], ["O", "2i", 0.1932, 0.9419, 0.7278], ["O", "2i", 0.2228, 0.249, 0.8418], ["O", "2i", 0.336, 0.123, 0.2531], ["O", "2i", 0.3514, 0.3527, 0.3699], ["O", "2i", 0.4715, 0.5917, 0.1936], ["N", "2i", 0.0452, 0.6652, 0.8003], ["N", "2i", 0.1577, 0.7322, 0.4865], ["N", "2i", 0.3341, 0.2101, 0.3513], ["N", "2i", 0.3599, 0.2839, 0.7773]], "relaxed_in": "r²SCAN+rVV10", "starting_structure": "a measured one from the Crystallography Open Database"}, "ground_state": {"method": "r²SCAN+rVV10", "program": "dft", "energy_above_hull_meV_per_atom": 456, "band_gap_eV": 2.07, "magnetic_order": "none"}, "notes_on_the_results": {"notes": ["The gap with spin–orbit coupling is HSE06's, plus the 0.01 eV that the coupling adds to the gap in r²SCAN on this structure.", "The remaining notes are on the crystal's structure and ground state.", "Its volume ends 8% smaller than in the measured structure from which it began. The calculation leaves out thermal and zero-point expansion."]}, "run_times": {"this_property": ["HSE06 single point with band energies (72 atoms, 18 k-points, bands at 6 k-points): 58 s on 32 vCPUs (Intel Xeon).", "r²SCAN single point, 2 runs (72 atoms): 10 s (18 k-points) and 33 s (72 k-points) on 16 vCPUs (Intel Xeon).", "r²SCAN single point with band energies, 2 runs (72 atoms, 18 k-points): 38 s (bands at 84 k-points) and 43 s (bands at 36 k-points) on 16 vCPUs (Intel Xeon).", "r²SCAN+SOC single point with band energies (72 atoms, 18 k-points, with a search for the band edges over many further k-points): 52 s on 16 vCPUs (Intel Xeon).", "Together these used 78 vCPU-minutes.", "Of these, the runs added for a study of the band edges with spin–orbit coupling (methods run: r²SCAN, r²SCAN+SOC) used 47 vCPU-minutes.", "A calculation may also rest on runs that weren't added for it."]}}